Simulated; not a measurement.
{"material": "Ru(0001) on RuO₂(100) (rutile structure)", "family": "metal films on metallic oxides", "design": {"metal": "Ru(0001)", "substrate": "RuO2(100)"}, "interface": "Ru(0001) on RuO₂(100) (rutile structure)", "metal_structure": "hcp", "model": "A clean film on a clean face, at 0 K. It is strained to a common cell with at least six of its atoms to a layer, and never to a smaller one or a multiple of that, even where the two lattices match, so it usually meets the face at many different sites. The work of adhesion is the work to part them, or twice the metal's surface energy if that is less. The contact angle follows from it by the Young–Dupré equation.", "method": "r²SCAN+rVV10 with PAW at 450 eV, in the DFT code. The learned potential PET-MAD searched for the face's reconstruction and the film's placing, and DFT relaxed the lowest that it found, with the ceramic's lower half held and the film's outer layers rigid. There is no dipole correction. Each material's crystal and surface energy, and an insulator's band edges, were calculated once beforehand, and aren't among this design's timed runs.", "check_against_measurements": {"summary": "No measurement of wetting was found for these crystals, so the values are unchecked. On insulating oxides and halides, the same method's changes were 0.73 J/m² off, against 0.84 for predicting none.", "properties": {}}, "caution": "Some of these results are doubtful; see the notes after them.", "work_of_adhesion_J_per_m2": 2.92, "work_to_part_J_per_m2": 2.92, "work_to_part_before_sides_relax_J_per_m2": 4.07, "work_to_part_by_PET_MAD_J_per_m2": 2.17, "given_back_as_sides_relax_J_per_m2": {"film": 0.11, "ceramic": 1.04}, "contact_angle_degrees": 96, "metal_surface_energy_J_per_m2": 3.24, "ceramic_surface_energy_mean_of_both_faces_J_per_m2": 2.04, "first_layer_above_highest_ceramic_atom_angstrom": 1.57, "first_layer_to_nearest_ceramic_atom": {"Ru–O": {"least_angstrom": 1.98, "mean_angstrom": 2.15, "film_atoms": 14, "film_atoms_near_the_least": 12, "near_means_within_angstrom": 0.35}, "Ru–Ru": {"least_angstrom": 2.52, "mean_angstrom": 2.98, "film_atoms": 14, "film_atoms_near_the_least": 7, "near_means_within_angstrom": 0.35}}, "in_the_top_angstrom_of_a_cell_of_the_bare_face": "1 O and 1 Ru", "area_angstrom2": 83.2, "film_principal_strains": [-0.0131, -0.0433], "angle_as_laid_between_film_shortest_in_plane_bond_and_face_shortest_repeat_degrees": 0.0, "k_mesh": [6, 2, 1], "crystals": ["RuO₂ is indexed in P42/mnm, with a = 4.467 Å, c = 3.104 Å, as DFT relaxed it. It started from the Crystallography Open Database's entry 9007541, which PET-MAD relaxed first."], "structure_relaxed_by_PET_MAD": {"cell_angstrom": [[-4.467, 0.0, 0.0], [0.0, -18.623, 0.0], [0.0, 0.0, 27.577]], "elements": ["O", "O", "O", "O", "O", "O", "Ru", "Ru", "Ru", "Ru", "Ru", "Ru", "O", "O", "O", "O", "O", "O", "O", "O", "O", "O", "O", "O", "Ru", "Ru", "Ru", "Ru", "Ru", "Ru", "O", "O", "O", "O", "O", "O", "O", "O", "O", "O", "O", "O", "Ru", "Ru", "Ru", "Ru", "Ru", "Ru", "O", "O", "O", "O", "O", "O", "O", "O", "O", "O", "O", "O", "Ru", "Ru", "Ru", "Ru", "Ru", "Ru", "O", "O", "O", "O", "O", "O", "Ru", "Ru", "Ru", "Ru", "Ru", "Ru", "Ru", "Ru", "Ru", "Ru", "Ru", "Ru", "Ru", "Ru", "Ru", "Ru", "Ru", "Ru", "Ru", "Ru", "Ru", "Ru", "Ru", "Ru", "Ru", "Ru", "Ru", "Ru", "Ru", "Ru", "Ru", "Ru", "Ru", "Ru", "Ru", "Ru", "Ru", "Ru", "Ru", "Ru", "Ru", "Ru", "Ru", "Ru", "Ru", "Ru", "Ru", "Ru", "Ru", "Ru", "Ru", "Ru", "Ru", "Ru", "Ru", "Ru"], "positions_angstrom": [[-2.852, -15.518, 5.5], [-2.852, -12.414, 5.5], [-2.852, -9.31, 5.5], [-2.852, -6.206, 5.5], [-2.852, -3.102, 5.5], [-2.852, -18.621, 5.5], [-2.308, -13.966, 6.453], [-2.308, -10.862, 6.453], [-2.308, -7.758, 6.453], [-2.308, -4.654, 6.453], [-2.308, -1.551, 6.453], [-2.308, -17.07, 6.453], [-1.327, -15.518, 7.292], [-1.327, -12.415, 7.292], [-1.327, -9.311, 7.292], [-1.327, -6.207, 7.292], [-1.327, -3.103, 7.292], [-1.327, -18.622, 7.292], [-3.598, -13.967, 7.823], [-3.598, -10.863, 7.823], [-3.598, -7.759, 7.823], [-3.598, -4.655, 7.823], [-3.598, -1.552, 7.823], [-3.598, -17.07, 7.823], [0.0, -15.519, 8.686], [0.0, -12.415, 8.686], [0.0, -9.311, 8.686], [0.0, -6.207, 8.686], [0.0, -3.104, 8.686], [0.0, -18.622, 8.686], [-0.869, -13.967, 9.564], [-0.869, -10.863, 9.564], [-0.869, -7.76, 9.564], [-0.869, -4.656, 9.564], [-0.869, -1.552, 9.564], [-0.869, -17.071, 9.564], [-3.129, -15.521, 10.089], [-3.124, -12.42, 10.093], [-3.115, -9.306, 10.107], [-3.109, -6.209, 10.118], [-3.116, -3.112, 10.108], [-3.124, 0.001, 10.094], [-2.239, -13.974, 10.952], [-2.218, -10.871, 10.955], [-2.198, -7.757, 10.982], [-2.199, -4.661, 10.982], [-2.219, -1.546, 10.956], [-2.238, -17.068, 10.953], [-1.325, -15.52, 11.74], [-1.312, -12.421, 11.746], [-1.302, -9.32, 11.78], [-1.288, -6.21, 11.846], [-1.303, -3.098, 11.778], [-1.308, -18.618, 11.745], [-3.577, -14.014, 12.419], [-3.521, -10.93, 12.406], [-3.488, -7.785, 12.445], [-3.489, -4.638, 12.444], [-3.521, -1.491, 12.413], [-3.578, -17.033, 12.419], [-0.087, -15.524, 13.221], [-0.028, -12.481, 13.193], [0.044, -9.38, 13.162], [0.086, -6.213, 13.248], [0.039, -3.048, 13.162], [-0.03, -18.566, 13.202], [-1.243, -13.905, 13.983], [-1.061, -10.867, 13.991], [-0.92, -7.824, 14.086], [-0.927, -4.606, 14.076], [-1.068, -1.562, 13.991], [-1.258, -17.141, 13.985], [-4.452, -6.225, 15.795], [-6.727, -4.907, 15.61], [-4.477, -8.857, 15.634], [-6.73, -7.543, 15.611], [-4.512, -11.551, 15.597], [-6.76, -10.231, 15.593], [-4.513, -14.204, 15.514], [-6.793, -12.912, 15.657], [-4.51, -16.876, 15.502], [-6.833, -15.54, 15.731], [-4.511, -19.523, 15.598], [-6.795, -18.166, 15.664], [-4.477, -22.215, 15.629], [-6.758, -20.842, 15.596], [-5.244, -7.563, 17.818], [-7.448, -6.226, 17.788], [-5.232, -10.2, 17.769], [-7.463, -8.885, 17.731], [-5.219, -12.864, 17.759], [-7.463, -11.536, 17.725], [-5.208, -15.538, 17.746], [-7.462, -14.198, 17.768], [-5.219, -18.211, 17.76], [-7.463, -16.877, 17.771], [-5.231, -20.876, 17.77], [-7.463, -19.54, 17.728], [-5.244, -4.889, 17.818], [-7.464, -22.191, 17.729], [-4.493, -6.227, 19.949], [-6.727, -4.897, 19.949], [-4.493, -8.888, 19.949], [-6.727, -7.558, 19.949], [-4.493, -11.548, 19.949], [-6.727, -10.218, 19.949], [-4.493, -14.208, 19.949], [-6.727, -12.878, 19.949], [-4.493, -16.869, 19.949], [-6.727, -15.539, 19.949], [-4.493, -19.529, 19.949], [-6.727, -18.199, 19.949], [-4.493, -22.19, 19.949], [-6.727, -20.86, 19.949], [-5.238, -7.558, 22.077], [-7.471, -6.227, 22.077], [-5.238, -10.218, 22.077], [-7.471, -8.888, 22.077], [-5.238, -12.878, 22.077], [-7.471, -11.548, 22.077], [-5.238, -15.539, 22.077], [-7.471, -14.208, 22.077], [-5.238, -18.199, 22.077], [-7.471, -16.869, 22.077], [-5.238, -20.86, 22.077], [-7.471, -19.529, 22.077], [-5.238, -4.897, 22.077], [-7.471, -22.19, 22.077]]}, "structure_relaxed_by_DFT": {"cell_angstrom": [[-4.467, 0.0, 0.0], [0.0, -18.623, 0.0], [0.0, 0.0, 27.577]], "elements": ["O", "O", "O", "O", "O", "O", "Ru", "Ru", "Ru", "Ru", "Ru", "Ru", "O", "O", "O", "O", "O", "O", "O", "O", "O", "O", "O", "O", "Ru", "Ru", "Ru", "Ru", "Ru", "Ru", "O", "O", "O", "O", "O", "O", "O", "O", "O", "O", "O", "O", "Ru", "Ru", "Ru", "Ru", "Ru", "Ru", "O", "O", "O", "O", "O", "O", "O", "O", "O", "O", "O", "O", "Ru", "Ru", "Ru", "Ru", "Ru", "Ru", "O", "O", "O", "O", "O", "O", "Ru", "Ru", "Ru", "Ru", "Ru", "Ru", "Ru", "Ru", "Ru", "Ru", "Ru", "Ru", "Ru", "Ru", "Ru", "Ru", "Ru", "Ru", "Ru", "Ru", "Ru", "Ru", "Ru", "Ru", "Ru", "Ru", "Ru", "Ru", "Ru", "Ru", "Ru", "Ru", "Ru", "Ru", "Ru", "Ru", "Ru", "Ru", "Ru", "Ru", "Ru", "Ru", "Ru", "Ru", "Ru", "Ru", "Ru", "Ru", "Ru", "Ru", "Ru", "Ru", "Ru", "Ru", "Ru", "Ru"], "positions_angstrom": [[-2.852, -15.518, 5.5], [-2.852, -12.414, 5.5], [-2.852, -9.31, 5.5], [-2.852, -6.206, 5.5], [-2.852, -3.102, 5.5], [-2.852, -18.621, 5.5], [-2.308, -13.966, 6.453], [-2.308, -10.862, 6.453], [-2.308, -7.758, 6.453], [-2.308, -4.654, 6.453], [-2.308, -1.551, 6.453], [-2.308, -17.07, 6.453], [-1.327, -15.518, 7.292], [-1.327, -12.415, 7.292], [-1.327, -9.311, 7.292], [-1.327, -6.207, 7.292], [-1.327, -3.103, 7.292], [-1.327, -18.622, 7.292], [-3.598, -13.967, 7.823], [-3.598, -10.863, 7.823], [-3.598, -7.759, 7.823], [-3.598, -4.655, 7.823], [-3.598, -1.552, 7.823], [-3.598, -17.07, 7.823], [0.0, -15.519, 8.686], [0.0, -12.415, 8.686], [0.0, -9.311, 8.686], [0.0, -6.207, 8.686], [0.0, -3.104, 8.686], [0.0, -18.622, 8.686], [-0.869, -13.967, 9.564], [-0.869, -10.863, 9.564], [-0.869, -7.76, 9.564], [-0.869, -4.656, 9.564], [-0.869, -1.552, 9.564], [-0.869, -17.071, 9.564], [-3.127, -15.52, 10.066], [-3.123, -12.421, 10.071], [-3.118, -9.311, 10.087], [-3.114, -6.208, 10.095], [-3.118, -3.106, 10.087], [-3.123, 0.004, 10.07], [-2.242, -13.976, 10.926], [-2.232, -10.878, 10.935], [-2.222, -7.76, 10.963], [-2.222, -4.657, 10.962], [-2.232, -1.539, 10.934], [-2.243, -17.065, 10.925], [-1.332, -15.521, 11.721], [-1.324, -12.431, 11.728], [-1.328, -9.323, 11.758], [-1.322, -6.209, 11.818], [-1.329, -3.095, 11.757], [-1.326, -18.61, 11.729], [-3.567, -14.017, 12.379], [-3.532, -10.944, 12.384], [-3.504, -7.787, 12.399], [-3.506, -4.631, 12.399], [-3.534, -1.477, 12.382], [-3.567, -17.03, 12.379], [-0.08, -15.525, 13.162], [-0.04, -12.507, 13.158], [0.024, -9.4, 13.123], [0.071, -6.208, 13.184], [0.022, -3.02, 13.123], [-0.041, -18.54, 13.155], [-1.293, -13.941, 13.95], [-1.1, -10.891, 13.929], [-0.961, -7.824, 14.009], [-0.964, -4.595, 14.006], [-1.106, -1.531, 13.928], [-1.293, -17.105, 13.957], [-4.473, -6.216, 15.73], [-6.742, -4.89, 15.58], [-4.494, -8.839, 15.58], [-6.742, -7.543, 15.581], [-4.529, -11.526, 15.535], [-6.766, -10.224, 15.574], [-4.537, -14.182, 15.483], [-6.805, -12.902, 15.624], [-4.54, -16.867, 15.496], [-6.831, -15.528, 15.671], [-4.53, -19.527, 15.532], [-6.806, -18.153, 15.621], [-4.496, -22.217, 15.578], [-6.768, -20.831, 15.574], [-5.251, -7.548, 17.782], [-7.476, -6.216, 17.744], [-5.241, -10.195, 17.74], [-7.479, -8.886, 17.696], [-5.233, -12.859, 17.723], [-7.478, -11.536, 17.694], [-5.228, -15.527, 17.719], [-7.476, -14.197, 17.723], [-5.234, -18.198, 17.722], [-7.476, -16.86, 17.722], [-5.242, -20.861, 17.739], [-7.479, -19.52, 17.694], [-5.251, -4.886, 17.781], [-7.478, -22.171, 17.695], [-4.508, -6.217, 19.884], [-6.741, -4.887, 19.884], [-4.508, -8.878, 19.884], [-6.741, -7.548, 19.884], [-4.508, -11.538, 19.884], [-6.741, -10.208, 19.884], [-4.508, -14.199, 19.884], [-6.741, -12.868, 19.884], [-4.508, -16.859, 19.884], [-6.741, -15.529, 19.884], [-4.508, -19.519, 19.884], [-6.741, -18.189, 19.884], [-4.508, -22.18, 19.884], [-6.741, -20.85, 19.884], [-5.252, -7.548, 22.012], [-7.486, -6.217, 22.012], [-5.252, -10.208, 22.012], [-7.486, -8.878, 22.012], [-5.252, -12.868, 22.012], [-7.486, -11.538, 22.012], [-5.252, -15.529, 22.012], [-7.486, -14.199, 22.012], [-5.252, -18.189, 22.012], [-7.486, -16.859, 22.012], [-5.252, -20.85, 22.012], [-7.486, -19.519, 22.012], [-5.252, -4.887, 22.012], [-7.486, -22.18, 22.012]]}, "notes_on_the_results": {"known_limit": "The work to part is the strained film's, while the metal's surface energy is the unstrained one. The contact angle, the cap on the work of adhesion and any interface energy therefore mix the two, and may be biased where the strain changes the film's area by over 5%, as it does in this cell. The size of that bias wasn't calculated. There is no Hubbard U, and no spin unless the metal is a magnet, so the oxide's metal ions at the cut face may be poorly described. "}, "run_times": ["search of a film's placings with PET-MAD (128 atoms): 101 s on 16 vCPUs (AMD EPYC).", "r²SCAN+rVV10 relaxation of a slab, 5 runs (56 to 128 atoms): 45 to 800 s each on 16 vCPUs (AMD EPYC)."]}